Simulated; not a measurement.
{"molecule": "NiCl2(NCMe)", "what": "How (acetonitrile)dichloronickel ionises, takes up an electron and breaks into ions, in the gas", "formula": "C2H3Cl2NNi", "ligands": {"NCMe": "acetonitrile"}, "about": "Each species is calculated as one molecule in vacuum, in its lowest form found. Molecules are chosen to fill series, and some have never been made.", "series": ["The ions of MCl2(NCMe), in the gas", "The ions of NiCl2L (L neutral), in the gas", "Ions by the loss of Cl from MCl2(NCMe), in the gas", "Ions by the loss of Cl from NiCl2L (L neutral), in the gas", "Ions by the loss of NCMe from MCl2(NCMe), in the gas", "Ions by the loss of L from NiCl2L (L neutral), in the gas"], "method": {"program": "PySCF 2.15.1, with density fitting. Our own code converges most of its orbitals, by direct minimisation, moves the atoms, and does some of its sums in a faster order.", "structures": "Relaxed in ωB97X-D3(BJ) and def2-TZVP (def2-SVP on C and H past 12 atoms), with core potentials beyond Kr, and with diffuse s and p functions for an anion. Differences of its forces gave the harmonic vibrations. Hirshfeld's charges and spins rest on spherical, spin-restricted Hartree–Fock atoms in their ground configurations, with fractional fillings.", "search": "A neutral's shapes, conformers and spins were searched with the learned potential OrbMol-v2, and then with DFT. Each ion was relaxed in its likely spins, first in def2-SVP, from the neutral's structure, from forms that the potential proposed and, with up to 8 atoms, from stretched and bent ones. It's the lowest form that any start reached, even if its bonds changed. Other isomers weren't searched for, and may lie lower. Anions were also given a start with an acetonitrile bound side-on. For NiCl2(NCMe)⁻ and NiCl(NCMe), a low form with other bonds that the search had passed over was then tried in ωB97M-V. DFT then also relaxed NiCl2(NCMe)⁻ and NiCl(NCMe)⁻ from the potential's forms with an acetonitrile split into CH3 and CN on the metal. No neutral had such a start, so an affinity to one of those forms includes the energy of its change of bonds. Whatever its spin, such a further form is given only if, with the shared terms, it's over 0.05 eV below the first in ωB97M-V, and below it in another functional too.", "energies": "Differences of single points on those structures, with all electrons and scalar relativity (X2C), in x2c-TZVPPall with diffuse s, p and d functions (on H, x2c-TZVPall with a diffuse s). Each electronic state is the lowest found in ωB97X-D3(BJ), and the other methods start from it. Open shells are unrestricted, and so is a singlet where that was found to lower it. The main method is ωB97M-V, whose VV10 term is added after convergence, and B2GP-PLYP is a double hybrid. Each species has the spin that is lowest in ωB97M-V, unless all three other functionals put another lower. PBE0, and r²SCAN more so, tend to spread a hole or an extra electron too widely, which makes such ions too stable. An anion counts only if it holds its electron, in ωB97M-V and at its own structure, since the energy of one that doesn't depends on the basis.", "CCSD(T)": "On BHandHLYP's determinant of the same state, in x2c-QZVPPall with diffuse s to f functions (on H, x2c-TZVPPall with diffuse s and p). The empty orbitals are cut to the natural ones with fillings over about 10⁻⁴, and MP2 adds the rest. The valence is correlated, with the outer core of groups 1 to 12 and the filled d shell of groups 13 and 14. It isn't extrapolated to a complete basis.", "shared_terms": "Every method's value includes the same spin–orbit shift, from two-component X2C with Boettger's screening, in a split-valence basis, with 30% exact and 70% non-collinear Slater exchange, whose spin part is scaled where a transition metal's spin would otherwise change. In tests that scaling itself lowered a state by up to 0.14 eV (2% of an ionisation energy), and which states had it isn't recorded. The shift can also miss much of a degenerate level's lowering, which matters most in small radicals of heavy metals. Adiabatic values and thresholds are for 0 K, with the same unscaled zero-point energies. Vertical ones have none. An affinity is positive where the anion lies below the neutral.", "neutrals_whose_search_was_refined_in_PBE0-D3(BJ)_in_dft": ["NiCl2(NCMe)", "NiCl2", "MeCN"]}, "checks_against_measurements": ["On 24 measured vertical ionisation energies of transition metals' compounds (d⁰ and d¹⁰ halides and oxides, metallocenes and two carbonyls), ωB97M-V is off by a mean of 0.22 eV (2.3%), which passes the limit of 5% that was set beforehand, as do its trends. It had no case like this one, so this counts as unchecked.", "On 23 measured adiabatic ionisation energies of transition metals' compounds (small oxides, carbonyls, Cp compounds and three monofluorides), ωB97M-V is off by a mean of 0.22 eV (2.9%), which passes the limit of 5% that was set beforehand, as do its trends. It had no case like this one, so this counts as unchecked.", "On 36 measured adiabatic electron affinities of transition metals' compounds (mostly oxides and carbonyls, with only two halides), ωB97M-V is off by a mean of 0.20 eV (9.8%), which passes the limit of 12% that was set beforehand, as do its trends. It had no case like this one, so this counts as unchecked.", "On 14 measured vertical detachment energies (two thirds of them of metal halides' closed-shell anions), ωB97M-V is off by a mean of 0.13 eV (2.7%), but that is too few to judge. It gave no value for 1 more. Its mean signed error is -2.0%, and its largest is 0.22 eV. Its differences between related molecules are 17% off, and 5 of the 5 that are clearly not zero have the right sign. The other methods' mean errors are PBE0-D3(BJ) 11.1% on 14, r²SCAN-D4 15.0% on 14, B2GP-PLYP-D3(BJ) 5.4% on 14, CCSD(T) 1.2% on 14.", "On 16 measured thresholds of dissociative ionisation (of halomethanes, three hydrides and three carbonyls), ωB97M-V is off by a mean of 0.25 eV (2.1%), which passes the limit of 3% that was set beforehand, as do its trends. It had no case like this one, so this counts as unchecked.", "Vertical affinities and the other thresholds have no check of their own."], "check_of_the_search": "120 of these molecules, of up to 25 atoms, were drawn at random and calculated again from other starts, with twice the search. Of 63 main-group ones, 59 kept their ionisation energies and adiabatic affinity within 0.05 eV (about 0.5% of an ionisation energy), and in 1 a value changed by over 0.2 eV or only one search found the ion. Of 57 with a transition metal, 54 kept their ionisation energies and adiabatic affinity within 0.05 eV (about 0.5% of an ionisation energy), and in none a value changed by over 0.2 eV or only one search found the ion.", "check_in_a_second_code": "Psi4 1.11 repeated ωB97M-V's single points for 56 small molecules drawn at random, from its own first guess and with no search for the electronic state. Of 99 adiabatic ionisation energies and affinities, 88 agree within 0.02 eV (about 0.2% of an ionisation energy, or 1% of an affinity), and 9 differ by over 0.1 eV. In 8 of those Psi4's total energies are the higher, as they would be if it stopped in a higher state. The median difference is 0.3 meV. ", "doubts": ["Some of these results are doubtful; see the notes after them."], "ionisation": {"vertical_ionisation_energy": {"eV": {"ωB97M-V": 9.92, "PBE0-D3(BJ)": 9.54, "r²SCAN-D4": 9.11, "B2GP-PLYP-D3(BJ)": 10.1, "CCSD(T)": 9.92}, "agreement": "They agree on its sign, and span 0.99 eV (10% of ωB97M-V's).", "of_which_eV": {"spin–orbit": -0.01}}, "adiabatic_ionisation_energy": {"eV": {"ωB97M-V": 9.46, "PBE0-D3(BJ)": 9.27, "r²SCAN-D4": 9.31, "B2GP-PLYP-D3(BJ)": 9.48, "CCSD(T)": 9.59}, "agreement": "They agree on its sign, and span 0.32 eV (3% of ωB97M-V's).", "of_which_eV": {"zero-point": 0.0, "spin–orbit": 0.0}}, "the_ion's_relaxation_from_the_neutral's_structure_in_ωB97M-V_eV": -0.47, "the_orbital_that_is_emptied_in_ωB97M-V": {"percent_on": {"Cl 3p": 75, "Ni 3d": 25}, "rms_radius_Å": 2.1, "without_that_electron_it_is_a": "quartet"}}, "attachment": {"vertical_electron_affinity": {"eV": {"ωB97M-V": 1.78, "PBE0-D3(BJ)": 1.77, "r²SCAN-D4": 1.8, "B2GP-PLYP-D3(BJ)": 2.31, "CCSD(T)": 1.98}, "agreement": "They agree on its sign, and span 0.54 eV (30% of ωB97M-V's).", "of_which_eV": {"spin–orbit": -0.01}}, "adiabatic_electron_affinity": {"the_ion_is": "loosely held pieces", "eV": {"ωB97M-V": 2.51, "PBE0-D3(BJ)": 2.38, "r²SCAN-D4": 2.19, "B2GP-PLYP-D3(BJ)": 2.91, "CCSD(T)": 2.56}, "agreement": "They agree on its sign, and span 0.72 eV (29% of ωB97M-V's).", "of_which_eV": {"zero-point": 0.04, "spin–orbit": 0.04}}, "anion's_vertical_detachment_energy": {"the_ion_is": "loosely held pieces", "eV": {"ωB97M-V": 3.54, "PBE0-D3(BJ)": 3.44, "r²SCAN-D4": 3.28, "B2GP-PLYP-D3(BJ)": 4.01, "CCSD(T)": 3.66}, "agreement": "They agree on its sign, and span 0.73 eV (21% of ωB97M-V's).", "of_which_eV": {"spin–orbit": 0.03}}, "the_ion's_relaxation_from_the_neutral's_structure_in_ωB97M-V_eV": -0.65, "the_extra_electron's_orbital_in_the_relaxed_anion_in_ωB97M-V": {"percent_on": {"Ni 3d": 88, "Cl 3p": 11}, "rms_radius_Å": 1.1, "without_that_electron_it_is_a": "triplet"}, "notes": ["NiCl2(NCMe)⁻ has 1 stretched or broken Ni–N bond (5.86 Å). Without the long bond, its pieces are NiCl2 (Hirshfeld charge -0.91) and C2H3N (Hirshfeld charge -0.09).", "A spectrum is unlikely to show the adiabatic value, since that form is so unlike the neutral, and a barrier may lie between them.", "In the search's def2-SVP, the lowest form with the neutral's bonds is a doublet 0.4 eV higher, which may not be a minimum."]}, "breaking": {"a_threshold_is": "The least energy that an electron has to bring, for two parts at rest in their lowest forms. An ion can appear later than that, since no barrier or rate of breaking is calculated, and attachment happens only at the molecule's resonances, which aren't calculated either. A negative threshold means that the step gives out energy. To break a bond into neutrals or an ion pair, an electron usually has to excite the molecule first, which can take several eV more than the energy given. Only the breaks that are listed were calculated, and another, such as one within a ligand or the loss of H2 or HX, may need less.", "breaks": [{"parts": [{"species": "NiCl(NCMe)", "name": "(acetonitrile)chloronickel", "spins": {"NiCl(NCMe)": "doublet", "NiCl(NCMe)⁺": "triplet", "NiCl(NCMe)⁻": "singlet"}, "in_ωB97M-V_eV": {"adiabatic ionisation energy": 7.72, "adiabatic electron affinity, to NiCl(NCMe)⁻ (rearranged)": 1.66}, "notes": ["NiCl(NCMe)⁻ has 1 stretched or broken Ni–N bond (3.01 Å), 1 stretched or broken C–C bond (2.65 Å) and 2 new Ni–C contacts at a bonding distance (1.85, 1.88 Å).", "In ωB97M-V a singlet form of NiCl(NCMe)⁻ with no acetonitrile split lies 0.60 eV higher at 0 K, and gives an affinity of 1.06 eV."]}, {"species": "Cl", "name": "chlorine atom", "spins": {"Cl": "doublet", "Cl⁺": "triplet", "Cl⁻": "singlet"}, "in_ωB97M-V_eV": {"adiabatic ionisation energy": 12.99, "adiabatic electron affinity": 3.59}}], "thresholds": [{"bond dissociation energy at 0 K": "NiCl2(NCMe) → NiCl(NCMe) + Cl", "eV": {"ωB97M-V": 2.95, "PBE0-D3(BJ)": 3.0, "r²SCAN-D4": 3.15, "B2GP-PLYP-D3(BJ)": 2.39, "CCSD(T)": 2.88}, "agreement": "They agree on its sign, and span 0.76 eV (26% of ωB97M-V's).", "of_which_eV": {"zero-point": -0.03, "spin–orbit": -0.06}}, {"dissociative ionisation": "e⁻ + NiCl2(NCMe) → NiCl(NCMe)⁺ + Cl + 2 e⁻", "eV": {"ωB97M-V": 10.67, "PBE0-D3(BJ)": 10.62, "r²SCAN-D4": 10.71, "B2GP-PLYP-D3(BJ)": 10.67, "CCSD(T)": 10.75}, "agreement": "They agree on its sign, and span 0.13 eV (1% of ωB97M-V's).", "of_which_eV": {"zero-point": -0.03, "spin–orbit": -0.05}, "dissociation_energy_of_NiCl2(NCMe)⁺_into_these_in_ωB97M-V_eV": 1.22}, {"dissociative ionisation": "e⁻ + NiCl2(NCMe) → NiCl(NCMe) + Cl⁺ + 2 e⁻", "eV": {"ωB97M-V": 15.94, "PBE0-D3(BJ)": 15.98, "r²SCAN-D4": 16.18, "B2GP-PLYP-D3(BJ)": 15.28, "CCSD(T)": 15.78}, "agreement": "They agree on its sign, and span 0.90 eV (6% of ωB97M-V's).", "of_which_eV": {"zero-point": -0.03, "spin–orbit": -0.03}, "dissociation_energy_of_NiCl2(NCMe)⁺_into_these_in_ωB97M-V_eV": 6.48}, {"dissociative attachment": "e⁻ + NiCl2(NCMe) → NiCl(NCMe)⁻ (rearranged) + Cl", "eV": {"ωB97M-V": 1.29, "PBE0-D3(BJ)": 1.44, "r²SCAN-D4": 1.09, "B2GP-PLYP-D3(BJ)": 0.88, "CCSD(T)": 0.72}, "agreement": "They agree on its sign, and span 0.72 eV (56% of ωB97M-V's).", "of_which_eV": {"zero-point": -0.13, "spin–orbit": -0.03}, "dissociation_energy_of_NiCl2(NCMe)⁻_into_these_in_ωB97M-V_eV": 3.8}, {"dissociative attachment": "e⁻ + NiCl2(NCMe) → NiCl(NCMe) + Cl⁻", "eV": {"ωB97M-V": -0.63, "PBE0-D3(BJ)": -0.52, "r²SCAN-D4": -0.42, "B2GP-PLYP-D3(BJ)": -1.12, "CCSD(T)": -0.64}, "agreement": "They agree on its sign, and span 0.70 eV (111% of ωB97M-V's).", "of_which_eV": {"zero-point": -0.03, "spin–orbit": -0.02}, "dissociation_energy_of_NiCl2(NCMe)⁻_into_these_in_ωB97M-V_eV": 1.88}, {"ion pair": "e⁻ + NiCl2(NCMe) → NiCl(NCMe)⁺ + Cl⁻ + e⁻", "eV": {"ωB97M-V": 7.09, "PBE0-D3(BJ)": 7.1, "r²SCAN-D4": 7.14, "B2GP-PLYP-D3(BJ)": 7.17, "CCSD(T)": 7.23}, "agreement": "They agree on its sign, and span 0.14 eV (2% of ωB97M-V's).", "of_which_eV": {"zero-point": -0.03, "spin–orbit": -0.01}}]}, {"parts": [{"species": "NiCl2", "name": "nickel dichloride", "spins": {"NiCl2": "triplet", "NiCl2⁺": "doublet", "NiCl2⁻": "doublet"}, "in_ωB97M-V_eV": {"adiabatic ionisation energy": 11.39, "adiabatic electron affinity": 2.96}}, {"species": "MeCN", "name": "acetonitrile", "spins": {"MeCN": "singlet", "MeCN⁺": "doublet"}, "in_ωB97M-V_eV": {"adiabatic ionisation energy": 11.86}, "notes": ["No form of MeCN⁻ was found that holds its electron and lies less than 1 eV above MeCN, in ωB97X-D3(BJ) and without zero-point energy."]}], "thresholds": [{"bond dissociation energy at 0 K": "NiCl2(NCMe) → NiCl2 + MeCN", "eV": {"ωB97M-V": 0.91, "PBE0-D3(BJ)": 0.93, "r²SCAN-D4": 0.94, "B2GP-PLYP-D3(BJ)": 1.0, "CCSD(T)": 0.98}, "agreement": "They agree on its sign, and span 0.09 eV (10% of ωB97M-V's).", "of_which_eV": {"zero-point": -0.04, "spin–orbit": -0.01}}, {"dissociative ionisation": "e⁻ + NiCl2(NCMe) → NiCl2⁺ + MeCN + 2 e⁻", "eV": {"ωB97M-V": 12.29, "PBE0-D3(BJ)": 12.19, "r²SCAN-D4": 12.28, "B2GP-PLYP-D3(BJ)": 12.43, "CCSD(T)": 12.55}, "agreement": "They agree on its sign, and span 0.36 eV (3% of ωB97M-V's).", "of_which_eV": {"zero-point": -0.05, "spin–orbit": -0.01}, "dissociation_energy_of_NiCl2(NCMe)⁺_into_these_in_ωB97M-V_eV": 2.84}, {"dissociative ionisation": "e⁻ + NiCl2(NCMe) → NiCl2 + MeCN⁺ + 2 e⁻", "eV": {"ωB97M-V": 12.77, "PBE0-D3(BJ)": 12.72, "r²SCAN-D4": 12.62, "B2GP-PLYP-D3(BJ)": 13.06, "CCSD(T)": 13.12}, "agreement": "They agree on its sign, and span 0.50 eV (4% of ωB97M-V's).", "of_which_eV": {"zero-point": -0.18, "spin–orbit": -0.01}, "dissociation_energy_of_NiCl2(NCMe)⁺_into_these_in_ωB97M-V_eV": 3.31}, {"dissociative attachment": "e⁻ + NiCl2(NCMe) → NiCl2⁻ + MeCN", "eV": {"ωB97M-V": -2.05, "PBE0-D3(BJ)": -1.9, "r²SCAN-D4": -1.7, "B2GP-PLYP-D3(BJ)": -2.44, "CCSD(T)": -2.07}, "agreement": "They agree on its sign, and span 0.74 eV (36% of ωB97M-V's).", "of_which_eV": {"zero-point": -0.05, "spin–orbit": -0.03}, "dissociation_energy_of_NiCl2(NCMe)⁻_into_these_in_ωB97M-V_eV": 0.46}, {"ion pair": "e⁻ + NiCl2(NCMe) → NiCl2⁻ + MeCN⁺ + e⁻", "eV": {"ωB97M-V": 9.81, "PBE0-D3(BJ)": 9.89, "r²SCAN-D4": 9.98, "B2GP-PLYP-D3(BJ)": 9.63, "CCSD(T)": 10.07}, "agreement": "They agree on its sign, and span 0.44 eV (4% of ωB97M-V's).", "of_which_eV": {"zero-point": -0.19, "spin–orbit": -0.03}}]}], "notes": ["In ωB97M-V the lowest dissociative ionisation here is e⁻ + NiCl2(NCMe) → NiCl(NCMe)⁺ + Cl + 2 e⁻, at 10.67 eV. It's the lowest in the other methods too.", "In ωB97M-V the lowest dissociative attachment here is e⁻ + NiCl2(NCMe) → NiCl2⁻ + MeCN, at -2.05 eV. It's the lowest in the other methods too."]}, "structures": [{"species": "NiCl2(NCMe)", "spin": "triplet", "⟨S²⟩_in_ωB97M-V": 2.01, "spins_relaxed": ["singlet", "triplet"], "electronic_energies_of_other_low_spins_over_this_one_eV": {"singlet": {"ωB97M-V": 0.56, "PBE0-D3(BJ)": 0.49, "r²SCAN-D4": 0.48, "B2GP-PLYP-D3(BJ)": 0.63, "note": "This is a mixture of spins (⟨S²⟩ is 0.87 in ωB97M-V), so the pure singlet's gap may differ much. It's probably about twice as large."}}, "in_ωB97X-D3(BJ)": {"parts": [{"part": "Ni", "count": 1, "Hirshfeld_charge_e": 0.36, "Hirshfeld_spin": 1.69}, {"part": "Cl", "count": 2, "distances_Å": {"Ni–Cl": 2.132}, "Hirshfeld_charge_e": -0.31, "Hirshfeld_spin": 0.13}, {"part": "NCMe", "count": 1, "distances_Å": {"Ni–N": 1.999}, "Hirshfeld_charge_e": 0.26, "Hirshfeld_spin": 0.05}], "angles_degrees": {"Cl–Ni–Cl": [155], "Cl–Ni–N": [102]}, "zero_point_energy_eV": 1.351, "atoms_Å": "Ni 0.000 0.000 0.000; Cl -0.378 -1.423 -1.541; Cl 1.100 1.537 0.985; C -3.413 -0.817 2.966; C -2.334 -0.558 2.025; N -1.488 -0.355 1.287; H -3.005 -0.876 3.976; H -4.140 -0.005 2.915; H -3.899 -1.759 2.711"}}, {"species": "NiCl2(NCMe)⁺", "spin": "doublet", "⟨S²⟩_in_ωB97M-V": 1.59, "spins_relaxed": ["doublet", "quartet"], "electronic_energies_of_other_low_spins_over_this_one_eV": {"quartet": {"ωB97M-V": 0.21, "PBE0-D3(BJ)": 0.19, "r²SCAN-D4": 0.21, "B2GP-PLYP-D3(BJ)": 0.17}}, "starts_relaxed": {"by the learned potential": 52, "by DFT": 6}, "in_ωB97X-D3(BJ)": {"parts": [{"part": "Ni", "count": 1, "Hirshfeld_charge_e": 0.58, "Hirshfeld_spin": 1.7}, {"part": "Cl", "count": 1, "distances_Å": {"Ni–Cl": 2.15}, "Hirshfeld_charge_e": 0.02, "Hirshfeld_spin": -0.38}, {"part": "Cl", "count": 1, "distances_Å": {"Ni–Cl": 2.197}, "Hirshfeld_charge_e": 0.02, "Hirshfeld_spin": -0.36}, {"part": "NCMe", "count": 1, "distances_Å": {"Ni–N": 1.93}, "Hirshfeld_charge_e": 0.38, "Hirshfeld_spin": 0.03}], "angles_degrees": {"Cl–Ni–Cl": [73], "Cl–Ni–N": [117, 170]}, "zero_point_energy_eV": 1.352, "atoms_Å": "Ni 0.000 0.000 0.000; Cl 0.209 -0.933 -1.926; Cl 1.131 -1.858 0.308; C -0.774 2.450 3.723; C -0.536 1.682 2.516; N -0.348 1.075 1.564; H -0.043 2.159 4.480; H -1.784 2.243 4.083; H -0.671 3.513 3.496"}}, {"species": "NiCl2(NCMe)⁻", "spin": "doublet", "⟨S²⟩_in_ωB97M-V": 0.76, "spins_relaxed": ["doublet", "quartet"], "starts_relaxed": {"by the learned potential": 30, "by DFT": 7}, "in_ωB97X-D3(BJ)": {"parts": [{"part": "Ni", "count": 1, "Hirshfeld_charge_e": -0.05, "Hirshfeld_spin": 0.94}, {"part": "Cl", "count": 2, "distances_Å": {"Ni–Cl": 2.154}, "Hirshfeld_charge_e": -0.43, "Hirshfeld_spin": 0.03}, {"part": "NCMe", "count": 1, "distances_Å": {"Ni–N": 5.863}, "Hirshfeld_charge_e": -0.09, "Hirshfeld_spin": -0.01}], "angles_degrees": {"Cl–Ni–Cl": [175], "Cl–Ni–N": [87, 88]}, "zero_point_energy_eV": 1.314, "atoms_Å": "Ni 0.000 0.000 0.000; Cl 0.420 0.917 1.903; Cl -0.260 -1.036 -1.870; C 2.481 -2.053 0.630; C 3.756 -2.751 0.789; N 4.758 -3.301 0.916; H 2.494 -1.096 1.153; H 2.266 -1.874 -0.425; H 1.673 -2.656 1.043"}}], "notes_on_the_results": {"doubts": ["ωB97M-V is 0.57 eV from CCSD(T) for e⁻ + NiCl2(NCMe) → NiCl(NCMe)⁻ (rearranged) + Cl, so the main value is unsure.", "CCSD(T) is unsure, since its triples move it by 0.64 eV for e⁻ + NiCl2(NCMe) → NiCl(NCMe)⁻ (rearranged) + Cl.", "The double hybrid lies 0.66 eV outside the other functionals' range for e⁻ + NiCl2(NCMe) → NiCl(NCMe) + Cl⁺ + 2 e⁻. Either side may be wrong, as where one determinant describes a species badly.", "In ωB97M-V, NiCl2(NCMe)⁺ is a mixture of spins (⟨S²⟩ is 1.59, against 0.75 for a pure doublet), and no energy is corrected for that.", "The triplet of NiCl(NCMe)⁻ lies too close to its singlet to be sure of its spin.", "The methods disagree on the form of NiCl(NCMe)⁻: another is lower in B2GP-PLYP-D3(BJ), by up to 0.10 eV.", "The methods disagree on the spin of NiCl2⁺: the quartet is lower in PBE0-D3(BJ) and r²SCAN-D4, by up to 0.57 eV. The relaxed NiCl2⁺ is taken as the doublet in every method.", "The methods disagree on the spin of NiCl2⁺: in CCSD(T) the quartet, at the neutral's structure, is 0.12 eV below the relaxed doublet that is given, in electronic energy.", "In ωB97M-V, NiCl2⁺ is a mixture of spins (⟨S²⟩ is 1.50, against 0.75 for a pure doublet), and no energy is corrected for that.", "In B2GP-PLYP-D3(BJ), NiCl2(NCMe)⁺ at the neutral's structure slid away from the electronic state that it started in.", "In r²SCAN-D4 the adiabatic ionisation energy is above the vertical one, by up to 0.20 eV in electronic energy, which a method's own lowest structures and states couldn't give. These are single points on ωB97X-D3(BJ)'s, so at least one of the two values is poor there."]}, "run_times": ["ωB97X-D3(BJ) relaxations of a neutral species, with its vibrations, and its single points in four functionals and with spin–orbit coupling, and its ions at that structure, its Hartree–Fock orbitals and its dipole in small fields, in PySCF (9 atoms): 1,547 s on 8 vCPUs (Intel Xeon).", "CCSD(T) in a quadruple-zeta basis, in PySCF, 6 runs (9 atoms): 2,299 to 3,325 s each on 32 vCPUs (AMD EPYC, Intel Xeon).", "search over the ions' shapes, conformers and spins, with the learned potential OrbMol-v2, 4 runs (3 to 9 atoms): 20 to 54 s each on 4 vCPUs (AMD EPYC, Intel Xeon).", "ωB97X-D3(BJ) relaxations of a cation, with its vibrations, and its single points in four functionals and with spin–orbit coupling, in PySCF (9 atoms): 1,448 s on 8 vCPUs (Intel Xeon).", "ωB97X-D3(BJ) relaxations of an anion, with its vibrations, and its single points in four functionals and with spin–orbit coupling, in PySCF (9 atoms): 2,706 s on 8 vCPUs (AMD EPYC).", "ωB97X-D3(BJ) relaxations of an anion, with a single point in ωB97M-V, in PySCF, 2 runs (9 atoms): 214 to 303 s each on 4 vCPUs (AMD EPYC, Intel Xeon).", "search over shapes, conformers and spins, with the learned potential OrbMol-v2 (8 atoms): 30 s on 4 vCPUs (AMD EPYC).", "ωB97X-D3(BJ) relaxations of a neutral species, with its vibrations, and its single points in four functionals and with spin–orbit coupling, and its ions at that structure, its Hartree–Fock orbitals and its dipole in small fields, in PySCF, 4 runs (1 to 8 atoms): 20 to 1,781 s each on 4 vCPUs (AMD EPYC).", "CCSD(T) in a quadruple-zeta basis, in PySCF, 8 runs (8 atoms): 190 to 2,176 s each on 16 vCPUs (AMD EPYC, Intel Xeon).", "ωB97X-D3(BJ) relaxations of a cation, with its vibrations, and its single points in four functionals and with spin–orbit coupling, in PySCF, 4 runs (1 to 8 atoms): 14 to 1,698 s each on 4 vCPUs (AMD EPYC).", "ωB97X-D3(BJ) relaxations of an anion, with its vibrations, and its single points in four functionals and with spin–orbit coupling, in PySCF, 4 runs (1 to 8 atoms): 13 to 2,096 s each on 4 vCPUs (AMD EPYC).", "ωB97X-D3(BJ) relaxations of a neutral species, with a single point in ωB97M-V, in PySCF (8 atoms): 204 s on 4 vCPUs (Intel Xeon).", "CCSD(T) in a quadruple-zeta basis, in PySCF, 5 runs (1 to 6 atoms): 6 to 49 s each on 4 vCPUs (AMD EPYC, Intel Xeon).", "CCSD(T) in a quadruple-zeta basis, in PySCF, 6 runs (3 atoms): 332 to 865 s each on 8 vCPUs (AMD EPYC, Intel Xeon).", "ωB97X-D3(BJ) relaxations of an anion, in PySCF (6 atoms): 135 s on 4 vCPUs (AMD EPYC)."]}